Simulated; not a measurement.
{"formula": "Pd8In2Se", "space_group": "P4/mmm", "property": "optical response and colour of a metal", "method": {"name": "r²SCAN", "program": "dft", "known_error": "In our tests on 21 metals, its reflectance near 633 nm missed the measured one by 4 percentage points in the median, but by 19 to 28 in copper, TiN and AuAl₂, and in an earlier test by 38 in VN."}, "notes": ["The spectrum is that of independent particles, without local fields or spin–orbit coupling. The free electrons' damping isn't calculated, but taken as 0.1 eV. The transitions between bands are smeared by 0.1 eV, and their lifetimes, which would smooth peaks and dips, are left out.", "A reflectance is a flat surface's at normal incidence, and the colour is that of its mirror reflection in daylight. They and ε are means over polarisations. The film is free-standing and has that mean ε, and the sunlight is AM1.5G. The sphere is far smaller than the wavelength, and a value for a range is a mean over photon energy.", "The lowest plasmon is taken as the first energy at which ε₁ rises through zero with an ε₂ under 2, or under 5 if that zero is sharp."], "structure": {"cell": {"a": 4.031, "c": 11.032}, "sites": [["Pd", "2e", 0, 0.5, 0.5], ["Pd", "2g", 0, 0, 0.3204], ["Pd", "4i", 0, 0.5, 0.1414], ["In", "2h", 0.5, 0.5, 0.3232], ["Se", "1a", 0, 0, 0]], "relaxed_in": "r²SCAN", "starting_structure": "a calculated one from the Materials Project"}, "values": {"unscreened_plasma_energy_of_free_electrons_eV": 2.97, "least_unscreened_plasma_energy_over_polarisations_eV": 2.85, "polarisation_of_plasmon_and_onset": "none, as they are those of the mean ε", "lowest_plasmon_eV": null, "interband_onset_eV": null, "reflectance_percent": {"450 nm": 58, "550 nm": 64, "633 nm": 66, "650 nm": 66}, "permittivity_at_633_nm": {"ε1": -11, "ε2": 23}, "interband_ε2": {"0.5 eV": 44, "0.75 eV": 69, "1 eV": 62, "1.25 eV": 50, "1.5 eV": 38, "2 eV": 22, "3 eV": 9.7, "5 eV": 5.5}, "plasmonic_quality_−ε1/ε2_at_633_nm": 0.48, "colour_CIELAB": {"L*": 84, "a*": 0, "b*": 5, "C*": 5}, "sunlight_absorbed_by_an_opaque_piece_percent": 35, "daylight_through_a_10_nm_film_percent": 23, "width_of_hyperbolic_range_eV": 0.0, "absorption_of_a_small_sphere_in_water_um2_per_um3": {"400 to 700 nm": 18, "700 to 1350 nm": 3.4}, "mean_interband_ε2_from_800_to_2500_nm": 55}, "ground_state": {"method": "r²SCAN", "program": "dft", "energy_above_hull_meV_per_atom": 0, "magnetic_order": "none"}, "notes_on_the_results": {"notes": ["The free electrons' plasma energy is 2.97 eV (3.0 across c and 2.9 along c). The mean ε₁ first rises through zero at 0.34 eV, but with an ε₂ of 61 that is too damped to count as a plasmon. The mean ε has no plasmon up to 24 eV.", "Up to 8 eV, the mean ε₂ of the transitions between bands has a local peak of 67 at 0.8 eV. It is already over 1 at 0.3 eV, the lowest energy that is looked at, so no onset is given.", "At 633 nm, depending on the polarisation, it reflects 65% across c and 69% along c, a contrast of 4 points.", "The absorption of a small sphere of it in water has no strong, clear peak between 0.5 and 5 eV, but rises to 66 μm² per μm³ by 5 eV. The sphere's plasmon needs ε₁ near −3.5 and a small ε₂.", "From 5.78 eV to 6.20 eV, ε₁ is negative for one polarisation and positive for another, and that is the widest of several such stretches. But to count as hyperbolic it has to be larger in size than ε₂ in both, and no such range is 0.05 eV wide. Within that stretch it comes nearest at 6.08 eV, where ε is 0.37 + 4.3i across c and −0.37 + 4.2i along c."]}, "run_times": {"this_property": ["r²SCAN single point with independent-particle optics (11 atoms, 324 k-points, 94 empty bands): 36 min on 4 vCPUs (AMD EPYC)."]}}